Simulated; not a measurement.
{"formula": "FeOCl", "space_group": "Pmmn", "property": "relaxed structure and ground state", "method": {"name": "BEEF-vdW", "program": "VASP 6.6.1", "in_general": "The crystal is relaxed with density functional theory in VASP, a plane-wave PAW code, using BEEF-vdW, a nonlocal van der Waals functional that was trained on molecules, solids and surfaces, with spin. DFT starts from a learned potential's guess (PET-MAD or PET-OMat) where that lies near the starting structure, and from the starting structure too where the guess goes far. A few collinear magnetic orders are tried wherever a moment survives, and the relaxation keeps the starting symmetry unless such an order lowers it. All this is at 0 K, for perfectly ordered crystals, without zero-point energy, spin–orbit coupling or a Hubbard U. VASP gives the energies, forces and stresses, and our own optimiser moves the atoms and the cell, with the stress corrected for the finite cutoff."}, "structure": {"origin_choice": 2, "cell": {"a": 3.404, "b": 3.721, "c": 8.292}, "sites": [["Fe", "2a", 0.25, 0.25, 0.1154], ["O", "2b", 0.25, 0.75, 0.0483], ["Cl", "2b", 0.25, 0.75, 0.6824]], "relaxed_in": "BEEF-vdW", "starting_structure": "a measured one from the Crystallography Open Database", "before_relaxation": {"space_group": "Pmmn", "origin_choice": 2, "cell": {"a": 3.302, "b": 3.78, "c": 7.917}, "sites": [["Fe", "2a", 0.25, 0.25, 0.1157], ["O", "2b", 0.25, 0.75, 0.0483], ["Cl", "2b", 0.25, 0.75, 0.67]]}}, "values": {"volume_Å3_per_atom": 17.5, "density_g_per_cm3": 3.39, "formation_energy_eV_per_atom": -1.14, "band_gap_eV": 0.52, "least_direct_gap_eV": 0.64, "magnetic_order": "antiferromagnetic", "net_spin_moment_μB_per_formula_unit": 0.0, "largest_atomic_spin_moment_μB": 3.53}, "measured": ["Measured at an unlisted temperature: a = 3.302 Å, b = 3.780 Å and c = 7.917 Å (Lind, Acta Crystallographica B 26, 1058, 1970; COD 2106381). The relaxed volume is 6.3% larger. In the measured cell, the relaxed fractional coordinates put every atom within 0.10 Å of its measured place."], "notes_on_the_results": {"notes": ["Relaxed FeOCl: space group Pmmn, 6 atoms in the primitive cell, 17.50 Å³ per atom, 3.39 g/cm³", "Neighbours: Fe has 4 O (2 at 1.94 and 2 at 2.18 Å, the nearest two 147° apart) and 2 Cl at 2.39 Å [FeO₄Cl₂ octahedron, uneven bonds, angles 80 to 103°]. O has 4 Fe (2 at 1.94 and 2 at 2.18 Å, the nearest two 147° apart). Cl has 2 Fe at 2.39 Å (91° apart). The shortest Fe–Fe distance is 3.17 Å.", "The strongest bonds, judged by their lengths, form layers, and the shortest contact between those is Cl–Cl at 3.94 Å.", "DFT ends in this structure both from the starting structure and from a learned potential's guess.", "Formation energy: −1.140 eV per atom, from ferromagnetic bcc Fe (space group Im-3m), O₂ molecules and Cl₂ molecules.", "Magnetism: antiferromagnetic, with no net moment. Spins are opposed in half of the Fe–Fe pairs at 3.17 Å and in all at 3.40 Å. The spins form alternating (110) layers, 2.5 Å apart. The pairs that O bridges at over 140° are Fe–O–Fe at 3.72 Å (147°), all opposed. The moments within atomic spheres, whose radii are about 0.4 of each atom's shortest bond and so grow with it, are Fe ±3.53 μB.", "This is the lowest state found from 15 collinear starts. On one structure close to the final one, rougher runs with fewer k-points give the states these energies in meV per Fe, by the share of Fe–Fe pairs that are opposed: this order (half at 3.17 Å, all at 3.40 Å, all at 3.72 Å, none at 6.81 Å and half at 6.86 Å), −313; half at 3.17 Å, none at 3.40 Å, all at 3.72 Å, none at 6.81 Å and half at 6.86 Å, −293; half at 3.17 Å, all at 3.40 Å, none at 3.72 Å, none at 6.81 Å and half at 6.86 Å, −136; all at 3.17 Å, none at 3.40 Å, none at 3.72 Å, none at 6.81 Å and all at 6.86 Å, −127; parallel, 0. With each relaxed and with the full k-points, this state lies 269 meV per Fe below parallel spins. The list leaves out further states, from −2.2 up. In the list, the states at −127 and 0 are metals.", "This order strains the crystal by up to 0.7%, which is averaged out in the structure above.", "Band gap (BEEF-vdW): 0.52 eV, indirect. The least direct gap is 0.64 eV. That is in the zone of the magnetic cell, which is twice as large as the crystal's primitive cell and folds its bands."]}, "run_times": {"this_calculation": ["VASP, BEEF-vdW single point, 20 runs (light settings): from 31 s (6 atoms, 48 k-points, spin-polarised) to 3.9 min (12 atoms, 72 k-points, spin-polarised) on 16 vCPUs, summing to 37 min.", "VASP, BEEF-vdW single point (24 atoms, 32 k-points, spin-polarised, light settings): 8.2 min on 32 vCPUs (AMD EPYC).", "The learned potential PET-OMat, finite-difference Hessian to precondition DFT's relaxation, 5 runs: from 6 s to 9 s (both of those: 6 atoms) on 4 vCPUs (AMD EPYC), summing to 37 s.", "VASP, BEEF-vdW relaxation, 5 runs (spin-polarised): from 3.3 min (6 atoms, 80 k-points, 4 steps) to 14 min (12 atoms, 96 k-points, 5 steps) on 16 vCPUs, summing to 41 min.", "VASP, BEEF-vdW single point with band energies (12 atoms, 96 k-points, bands at 221 k-points, spin-polarised): 25 min on 16 vCPUs (AMD EPYC).", "Together these used 32 vCPU-hours."]}}